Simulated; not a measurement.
{"material": "Ti(0001) on V-ended V₃Si(111) (A15 structure)", "family": "metal films on silicides and a germanide", "design": {"metal": "Ti(0001)", "substrate": "V3Si(111):V"}, "interface": "Ti(0001) on V-ended V₃Si(111) (A15 structure)", "metal_structure": "hcp", "model": "A clean film on a clean face, at 0 K. It is strained to a common cell with at least six of its atoms to a layer, and never to a smaller one or a multiple of that, even where the two lattices match, so it usually meets the face at many different sites. The work of adhesion is the work to part them, or twice the metal's surface energy if that is less. The contact angle follows from it by the Young–Dupré equation.", "method": "r²SCAN+rVV10 with PAW at 450 eV, in the DFT code. The learned potential PET-MAD searched for the face's reconstruction and the film's placing, and DFT relaxed the lowest that it found, with the ceramic's lower half held and the film's outer layers rigid. There is no dipole correction. Each material's crystal and surface energy, and an insulator's band edges, were calculated once beforehand, and aren't among this design's timed runs.", "check_against_measurements": {"summary": "No measurement of wetting was found for these crystals, so the values are unchecked. On insulating oxides and halides, the same method's changes were 0.73 J/m² off, against 0.84 for predicting none.", "properties": {}}, "warnings": ["This face's ending names its highest atoms, or an ionic crystal's highest cation, which needn't make up its whole outer plane."], "work_of_adhesion_J_per_m2": 4.33, "work_to_part_J_per_m2": 4.33, "work_to_part_before_sides_relax_J_per_m2": 4.81, "work_to_part_by_PET_MAD_J_per_m2": 4.06, "given_back_as_sides_relax_J_per_m2": {"film": 0.33, "ceramic": 0.15}, "contact_angle_degrees": 37, "metal_surface_energy_J_per_m2": 2.4, "ceramic_surface_energy_mean_of_both_faces_J_per_m2": 2.97, "first_layer_above_highest_ceramic_atom_angstrom": 1.82, "first_layer_to_nearest_ceramic_atom": {"Ti–V": {"least_angstrom": 2.34, "mean_angstrom": 2.53, "film_atoms": 16, "film_atoms_near_the_least": 15, "near_means_within_angstrom": 0.35}, "Ti–Si": {"least_angstrom": 2.62, "mean_angstrom": 3.5, "film_atoms": 16, "film_atoms_near_the_least": 5, "near_means_within_angstrom": 0.35}}, "in_the_top_angstrom_of_a_cell_of_the_bare_face": "3 V and 1 Si", "area_angstrom2": 113.2, "film_principal_strains": [-0.0236, -0.0236], "angle_as_laid_between_film_shortest_in_plane_bond_and_face_shortest_repeat_degrees": 30.0, "k_mesh": [3, 3, 1], "crystals": ["V₃Si is indexed in Pm-3n, with a = 4.668 Å, as DFT relaxed it. It started from the Crystallography Open Database's entry 2300555, which PET-MAD relaxed first."], "structure_relaxed_by_PET_MAD": {"cell_angstrom": [[0.0, 11.435, 0.0], [-9.903, -5.718, 0.0], [0.0, 0.0, 29.858]], "elements": ["V", "V", "V", "V", "V", "V", "V", "V", "V", "Si", "Si", "Si", "V", "V", "V", "V", "V", "V", "V", "V", "V", "Si", "Si", "Si", "V", "V", "V", "V", "V", "V", "V", "V", "V", "Si", "Si", "Si", "V", "V", "V", "V", "V", "V", "V", "V", "V", "Si", "Si", "Si", "V", "V", "V", "V", "V", "V", "V", "V", "V", "Si", "Si", "Si", "V", "V", "V", "V", "V", "V", "V", "V", "V", "Si", "Si", "Si", "V", "V", "V", "V", "V", "V", "V", "V", "V", "Si", "Si", "Si", "V", "V", "V", "V", "V", "V", "V", "V", "V", "Si", "Si", "Si", "Ti", "Ti", "Ti", "Ti", "Ti", "Ti", "Ti", "Ti", "Ti", "Ti", "Ti", "Ti", "Ti", "Ti", "Ti", "Ti", "Ti", "Ti", "Ti", "Ti", "Ti", "Ti", "Ti", "Ti", "Ti", "Ti", "Ti", "Ti", "Ti", "Ti", "Ti", "Ti", "Ti", "Ti", "Ti", "Ti", "Ti", "Ti", "Ti", "Ti", "Ti", "Ti", "Ti", "Ti", "Ti", "Ti", "Ti", "Ti", "Ti", "Ti", "Ti", "Ti", "Ti", "Ti", "Ti", "Ti", "Ti", "Ti", "Ti", "Ti", "Ti", "Ti", "Ti", "Ti"], "positions_angstrom": [[-2.711, 8.113, 15.282], [-5.969, 2.35, 15.37], [-9.334, -3.339, 15.291], [-4.886, -1.674, 15.288], [-8.186, 3.991, 15.448], [-1.514, 3.929, 15.272], [-2.403, -0.66, 15.256], [-5.621, 5.153, 15.351], [-8.961, -0.673, 15.226], [-6.659, 0.071, 14.568], [-9.866, 5.725, 14.678], [-3.236, 5.688, 14.795], [-0.831, 8.996, 14.208], [-4.163, 3.283, 14.165], [-7.416, -2.45, 14.208], [-8.3, 2.013, 14.056], [-1.798, 1.886, 14.327], [-4.944, 7.668, 14.137], [-0.712, 6.212, 14.193], [-4.128, 0.454, 14.076], [-7.364, 6.249, 14.205], [-3.305, 9.527, 13.281], [-6.62, 3.849, 13.394], [-9.9, -1.936, 13.281], [-5.814, -1.451, 12.707], [-9.104, 4.285, 12.766], [-2.51, 4.276, 12.764], [-1.642, 0.05, 12.734], [-4.934, 5.739, 12.798], [-8.289, 0.044, 12.685], [-2.447, 7.106, 12.771], [-5.764, 1.475, 12.715], [-9.037, -4.317, 12.729], [-9.931, 1.918, 12.065], [-3.3, 1.916, 12.08], [-6.593, 7.617, 12.09], [-4.136, -0.448, 11.369], [-7.421, 5.26, 11.398], [-0.833, 5.257, 11.377], [-1.633, 9.533, 11.378], [-4.949, 3.813, 11.4], [-8.224, -1.922, 11.379], [-4.137, 8.081, 11.374], [-7.451, 2.398, 11.396], [-0.844, 2.364, 11.374], [-6.607, 0.011, 10.699], [0.004, -0.004, 10.706], [-3.304, 5.714, 10.718], [-9.078, 0.476, 10.025], [-2.476, 0.476, 10.025], [-5.777, 6.194, 10.025], [-1.65, 7.624, 10.025], [-4.952, 1.906, 10.025], [-8.253, -3.812, 10.025], [-9.078, 3.335, 10.025], [-2.476, 3.335, 10.025], [-5.777, -2.382, 10.025], [-3.301, -1.906, 9.377], [-6.602, 3.812, 9.377], [-0.0, 3.812, 9.377], [-4.148, 7.191, 8.697], [-7.45, 1.474, 8.697], [-0.848, 1.474, 8.697], [-4.902, -0.002, 8.696], [-8.204, 5.715, 8.696], [-1.602, 5.715, 8.696], [-0.852, 9.965, 8.696], [-4.154, 4.247, 8.696], [-7.455, -1.47, 8.696], [0.0, 7.624, 8.047], [-3.301, 1.906, 8.047], [-6.602, -3.812, 8.047], [-2.395, 8.101, 7.311], [-5.696, 2.384, 7.311], [-8.997, -3.334, 7.311], [-4.992, -1.976, 7.311], [-8.293, 3.741, 7.311], [-1.69, 3.741, 7.311], [-2.518, -0.406, 7.31], [-5.819, 5.311, 7.31], [-9.12, -0.406, 7.31], [-6.602, 0.0, 6.842], [-0.0, 0.0, 6.842], [-3.302, 5.718, 6.842], [-0.715, 9.152, 6.089], [-4.016, 3.434, 6.089], [-7.317, -2.283, 6.089], [-8.223, 1.762, 6.089], [-1.621, 1.762, 6.089], [-4.922, 7.479, 6.089], [-0.966, 6.241, 6.088], [-4.267, 0.524, 6.088], [-7.568, 6.241, 6.088], [-3.302, -1.906, 5.5], [-6.603, 3.812, 5.5], [-0.001, 3.812, 5.5], [-18.371, 7.07, 16.824], [-11.158, 11.44, 17.036], [-18.611, 4.102, 17.444], [-13.589, 9.754, 16.983], [-11.051, 8.425, 17.461], [-18.275, 0.832, 16.983], [-15.932, 8.312, 17.689], [-13.489, 6.985, 16.727], [-10.82, 5.611, 17.161], [-18.481, 9.649, 17.856], [-16.021, 5.511, 17.129], [-13.458, 4.067, 17.496], [-10.948, 14.241, 17.13], [-16.194, 2.467, 16.734], [-13.737, 12.639, 17.186], [-16.026, 11.167, 17.685], [-10.142, 12.717, 19.443], [-12.786, 11.183, 19.504], [-10.291, 9.855, 19.705], [-15.158, 9.791, 19.79], [-12.823, 8.332, 19.527], [-10.173, 6.935, 19.636], [-17.622, 8.281, 19.824], [-15.08, 6.736, 19.632], [-12.636, 5.612, 19.564], [-10.416, 15.509, 19.692], [-17.634, 5.572, 19.57], [-15.318, 4.021, 19.578], [-12.65, 13.952, 19.638], [-17.685, 2.601, 19.518], [-15.159, 12.77, 19.636], [-17.688, 11.258, 19.793], [-18.496, 6.929, 22.044], [-11.069, 11.217, 22.044], [-18.496, 4.07, 22.044], [-13.544, 9.788, 22.044], [-11.069, 8.358, 22.044], [-18.496, 1.212, 22.044], [-16.02, 8.358, 22.044], [-13.544, 6.929, 22.044], [-11.069, 5.5, 22.044], [-18.496, 9.788, 22.044], [-16.02, 5.5, 22.044], [-13.544, 4.07, 22.044], [-11.069, 14.076, 22.044], [-16.02, 2.641, 22.044], [-13.544, 12.647, 22.044], [-16.02, 11.217, 22.044], [-10.244, 12.647, 24.358], [-12.719, 11.217, 24.358], [-10.244, 9.788, 24.358], [-15.195, 9.788, 24.358], [-12.719, 8.358, 24.358], [-10.244, 6.929, 24.358], [-17.671, 8.358, 24.358], [-15.195, 6.929, 24.358], [-12.719, 5.5, 24.358], [-10.244, 15.506, 24.358], [-17.671, 5.5, 24.358], [-15.195, 4.07, 24.358], [-12.719, 14.076, 24.358], [-17.671, 2.641, 24.358], [-15.195, 12.647, 24.358], [-17.671, 11.217, 24.358]]}, "structure_relaxed_by_DFT": {"cell_angstrom": [[0.0, 11.435, 0.0], [-9.903, -5.718, 0.0], [0.0, 0.0, 29.858]], "elements": ["V", "V", "V", "V", "V", "V", "V", "V", "V", "Si", "Si", "Si", "V", "V", "V", "V", "V", "V", "V", "V", "V", "Si", "Si", "Si", "V", "V", "V", "V", "V", "V", "V", "V", "V", "Si", "Si", "Si", "V", "V", "V", "V", "V", "V", "V", "V", "V", "Si", "Si", "Si", "V", "V", "V", "V", "V", "V", "V", "V", "V", "Si", "Si", "Si", "V", "V", "V", "V", "V", "V", "V", "V", "V", "Si", "Si", "Si", "V", "V", "V", "V", "V", "V", "V", "V", "V", "Si", "Si", "Si", "V", "V", "V", "V", "V", "V", "V", "V", "V", "Si", "Si", "Si", "Ti", "Ti", "Ti", "Ti", "Ti", "Ti", "Ti", "Ti", "Ti", "Ti", "Ti", "Ti", "Ti", "Ti", "Ti", "Ti", "Ti", "Ti", "Ti", "Ti", "Ti", "Ti", "Ti", "Ti", "Ti", "Ti", "Ti", "Ti", "Ti", "Ti", "Ti", "Ti", "Ti", "Ti", "Ti", "Ti", "Ti", "Ti", "Ti", "Ti", "Ti", "Ti", "Ti", "Ti", "Ti", "Ti", "Ti", "Ti", "Ti", "Ti", "Ti", "Ti", "Ti", "Ti", "Ti", "Ti", "Ti", "Ti", "Ti", "Ti", "Ti", "Ti", "Ti", "Ti"], "positions_angstrom": [[-2.759, 8.131, 15.29], [-5.934, 2.36, 15.345], [-9.383, -3.334, 15.297], [-4.87, -1.617, 15.268], [-8.156, 3.973, 15.374], [-1.507, 3.964, 15.271], [-2.405, -0.687, 15.258], [-5.623, 5.096, 15.307], [-8.957, -0.696, 15.247], [-6.663, 0.055, 14.534], [-9.881, 5.713, 14.654], [-3.247, 5.701, 14.746], [-0.854, 8.987, 14.154], [-4.172, 3.303, 14.114], [-7.421, -2.439, 14.188], [-8.28, 1.982, 14.011], [-1.776, 1.891, 14.306], [-4.943, 7.656, 14.107], [-0.709, 6.217, 14.162], [-4.144, 0.464, 14.042], [-7.386, 6.225, 14.147], [-3.306, 9.52, 13.252], [-6.614, 3.839, 13.35], [-9.902, -1.92, 13.272], [-5.796, -1.452, 12.68], [-9.1, 4.274, 12.745], [-2.501, 4.277, 12.737], [-1.658, 0.019, 12.718], [-4.953, 5.731, 12.753], [-8.295, 0.03, 12.655], [-2.455, 7.128, 12.731], [-5.769, 1.478, 12.687], [-9.051, -4.297, 12.729], [-9.936, 1.914, 12.03], [-3.288, 1.914, 12.049], [-6.595, 7.618, 12.063], [-4.146, -0.452, 11.377], [-7.443, 5.265, 11.404], [-0.852, 5.259, 11.382], [-1.628, 9.543, 11.375], [-4.93, 3.825, 11.4], [-8.218, -1.908, 11.388], [-4.137, 8.068, 11.373], [-7.447, 2.372, 11.397], [-0.832, 2.351, 11.388], [-6.604, 0.009, 10.681], [0.007, -0.003, 10.696], [-3.302, 5.715, 10.699], [-9.078, 0.476, 10.025], [-2.476, 0.476, 10.025], [-5.777, 6.194, 10.025], [-1.65, 7.624, 10.025], [-4.952, 1.906, 10.025], [-8.253, -3.812, 10.025], [-9.078, 3.335, 10.025], [-2.476, 3.335, 10.025], [-5.777, -2.382, 10.025], [-3.301, -1.906, 9.377], [-6.602, 3.812, 9.377], [-0.0, 3.812, 9.377], [-4.148, 7.191, 8.697], [-7.45, 1.474, 8.697], [-0.848, 1.474, 8.697], [-4.902, -0.002, 8.696], [-8.204, 5.715, 8.696], [-1.602, 5.715, 8.696], [-0.852, 9.965, 8.696], [-4.154, 4.247, 8.696], [-7.455, -1.47, 8.696], [0.0, 7.624, 8.047], [-3.301, 1.906, 8.047], [-6.602, -3.812, 8.047], [-2.395, 8.101, 7.311], [-5.696, 2.384, 7.311], [-8.997, -3.334, 7.311], [-4.992, -1.976, 7.311], [-8.293, 3.741, 7.311], [-1.69, 3.741, 7.311], [-2.518, -0.406, 7.31], [-5.819, 5.311, 7.31], [-9.12, -0.406, 7.31], [-6.602, 0.0, 6.842], [-0.0, 0.0, 6.842], [-3.302, 5.718, 6.842], [-0.715, 9.152, 6.089], [-4.016, 3.434, 6.089], [-7.317, -2.283, 6.089], [-8.223, 1.762, 6.089], [-1.621, 1.762, 6.089], [-4.922, 7.479, 6.089], [-0.966, 6.241, 6.088], [-4.267, 0.524, 6.088], [-7.568, 6.241, 6.088], [-3.302, -1.906, 5.5], [-6.603, 3.812, 5.5], [-0.001, 3.812, 5.5], [-18.358, 7.096, 16.784], [-11.121, 11.416, 17.06], [-18.565, 4.11, 17.469], [-13.614, 9.716, 16.961], [-10.995, 8.415, 17.47], [-18.224, 0.848, 16.925], [-15.957, 8.311, 17.67], [-13.487, 6.969, 16.688], [-10.794, 5.646, 17.124], [-18.459, 9.702, 17.745], [-16.014, 5.539, 17.082], [-13.434, 4.068, 17.528], [-10.955, 14.234, 17.145], [-16.136, 2.492, 16.693], [-13.692, 12.63, 17.2], [-15.982, 11.201, 17.632], [-10.142, 12.681, 19.439], [-12.746, 11.17, 19.485], [-10.268, 9.853, 19.658], [-15.121, 9.791, 19.701], [-12.823, 8.332, 19.496], [-10.116, 6.877, 19.581], [-17.649, 8.285, 19.73], [-15.041, 6.725, 19.57], [-12.582, 5.622, 19.546], [-10.387, 15.492, 19.66], [-17.582, 5.609, 19.541], [-15.328, 4.018, 19.509], [-12.629, 13.948, 19.626], [-17.63, 2.536, 19.464], [-15.123, 12.761, 19.607], [-17.653, 11.233, 19.731], [-18.473, 6.923, 22.004], [-11.045, 11.211, 22.004], [-18.473, 4.064, 22.004], [-13.521, 9.781, 22.004], [-11.045, 8.352, 22.004], [-18.473, 1.205, 22.004], [-15.997, 8.352, 22.004], [-13.521, 6.923, 22.004], [-11.045, 5.493, 22.004], [-18.473, 9.781, 22.004], [-15.997, 5.493, 22.004], [-13.521, 4.064, 22.004], [-11.045, 14.07, 22.004], [-15.997, 2.634, 22.004], [-13.521, 12.64, 22.004], [-15.997, 11.211, 22.004], [-10.22, 12.64, 24.317], [-12.696, 11.211, 24.317], [-10.22, 9.781, 24.317], [-15.172, 9.781, 24.317], [-12.696, 8.352, 24.317], [-10.22, 6.923, 24.317], [-17.647, 8.352, 24.317], [-15.172, 6.923, 24.317], [-12.696, 5.493, 24.317], [-10.22, 15.499, 24.317], [-17.647, 5.493, 24.317], [-15.172, 4.064, 24.317], [-12.696, 14.07, 24.317], [-17.647, 2.634, 24.317], [-15.172, 12.64, 24.317], [-17.647, 11.211, 24.317]]}, "run_times": ["search of a film's placings with PET-MAD (160 atoms): 107 s on 16 vCPUs (AMD EPYC).", "r²SCAN+rVV10 relaxation of a slab, 5 runs (64 to 160 atoms): 72 to 1,416 s each on 16 vCPUs (AMD EPYC, Intel Xeon)."]}